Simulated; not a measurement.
{"formula": "Sc2OsTl", "space_group": "P4/mmm", "property": "electric field gradients and quadrupole couplings", "method": {"name": "r²SCAN", "program": "dft", "known_error": "These runs use's own PAW data, which differ from the ground state's."}, "notes": ["The gradients are for atoms at rest. Vzz is the tensor's principal value of largest size. A coupling is the size of eQVzz/h, for the isotope's tabulated quadrupole moment Q (Stone, IAEA, INDC(NDS)-0833, 2021).", "Spin–orbit coupling is left out, which can move the gradients at and beside Os and Tl. In our tests it moved some heavy elements' by next to nothing, and Bi's in Bi₂Se₃ by over half.", "We haven't compared a gradient at Os and Tl with measurement, so the known error doesn't cover it."], "caution": "Some of these results are doubtful; see the notes after them.", "values": {"sites": {"Sc": {"Vzz_1e21_V_per_m2": 1.38, "asymmetry": 0.0, "isotope": "45Sc", "quadrupole_coupling_size_MHz": 7.31, "highest_NQR_line_MHz": 1.57}, "Os": {"Vzz_1e21_V_per_m2": 20.8, "asymmetry": 0.0, "Vzz_axis": "along c", "isotope": "189Os", "quadrupole_coupling_size_MHz": 432, "highest_NQR_line_MHz": 216}, "Tl": {"Vzz_1e21_V_per_m2": -4.59, "asymmetry": 0.0}}}, "structure": {"cell": {"a": 3.289, "c": 7.295}, "sites": [["Sc", "2g", 0, 0, 0.2086], ["Os", "1c", 0.5, 0.5, 0], ["Tl", "1d", 0.5, 0.5, 0.5]], "relaxed_in": "r²SCAN", "starting_structure": "a calculated one, made by putting other elements into a structure from the Materials Project or the Crystallography Open Database and relaxing it with the learned potential PET-OMat"}, "ground_state": {"method": "r²SCAN", "program": "dft", "energy_above_hull_meV_per_atom": 0, "magnetic_order": "none"}, "notes_on_the_results": {"notes": ["By Löwdin's projections in the DFT code, Os's d orbitals hold 7.19 electrons, and dxy + dx²−y² − (dxz + dyz)/2 − dz² is −0.11, with z along the axis of Vzz. These counts move charge from anions to cations, so they compare only between sites with like neighbours, and to about 0.03 electron. A positive imbalance makes Vzz more positive, but uneven p orbitals, which aren't counted, often outweigh it.", "At Sc and Tl, a coarser mesh of k-points may change the gradient by up to a quarter, or by 0.04 × 10²¹ V/m² where it is small."]}, "run_times": {"this_property": ["r²SCAN single point with electric field gradients (4 atoms, 12,672 k-points): 2.3 min on 4 vCPUs (Intel Xeon).", "r²SCAN single point with electric field gradients on a coarser k-mesh as a check (4 atoms, 5,054 k-points): 55 s on 4 vCPUs (Intel Xeon).", "r²SCAN single point (4 atoms, 2,700 k-points): 17 s on 4 vCPUs (Intel Xeon).", "Together these used 14 vCPU-minutes."]}}